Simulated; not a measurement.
{"formula": "LuCo6Ge6", "space_group": "P6/mmm", "property": "electric field gradients and quadrupole couplings", "method": {"name": "r²SCAN", "program": "dft", "known_error": "In our tests on 74 crystals, none a known magnet or with a U, 83 quadrupole couplings lay typically 10% from the measured ones, but small ones can be far off, and in four salts with nearly degenerate d orbitals Fe's Mössbauer splittings were mostly 1.6 to 3 times too large."}, "notes": ["The gradients are for atoms at rest. Vzz is the tensor's principal value of largest size. A coupling is the size of eQVzz/h, for the isotope's tabulated quadrupole moment Q (Stone, IAEA, INDC(NDS)-0833, 2021). A site's number counts its element's sites in the structure's order.", "Spin–orbit coupling is left out, which can move the gradients at and beside Lu. In our tests it moved some heavy elements' by next to nothing, and Bi's in Bi₂Se₃ by over half.", "The remaining notes are on the crystal's structure and ground state.", "r²SCAN puts the magnetic metals Cr, Fe and Co too low in energy beside many of their compounds, so one that has been made can seem unstable, most of all where that element is among its competing phases."], "caution": "Some of these results are doubtful; see the notes after them.", "values": {"sites": {"Lu": {"Vzz_1e21_V_per_m2": -7.28, "asymmetry": 0.0, "isotope": "175Lu", "quadrupole_coupling_size_MHz": 614, "highest_NQR_line_MHz": 132}, "Co": {"Vzz_1e21_V_per_m2": -1.99, "asymmetry": 0.38, "Vzz_axis": "at right angles to c", "isotope": "59Co", "quadrupole_coupling_size_MHz": 20.2, "highest_NQR_line_MHz": 4.27}, "Ge1": {"Vzz_1e21_V_per_m2": -10.3, "asymmetry": 0.11, "isotope": "73Ge", "quadrupole_coupling_size_MHz": 48.8, "highest_NQR_line_MHz": 8.13}, "Ge2": {"Vzz_1e21_V_per_m2": -15.2, "asymmetry": 0.07, "isotope": "73Ge", "quadrupole_coupling_size_MHz": 72.1, "highest_NQR_line_MHz": 12.0}, "Ge3": {"Vzz_1e21_V_per_m2": -10.2, "asymmetry": 0.03, "isotope": "73Ge", "quadrupole_coupling_size_MHz": 48.2, "highest_NQR_line_MHz": 8.03}}}, "structure": {"cell": {"a": 5.041, "c": 7.748}, "sites": [["Lu", "1a", 0, 0, 0], ["Co", "6i", 0.5, 0, 0.2504], ["Ge", "2c", "1/3", "2/3", 0], ["Ge", "2d", "1/3", "2/3", 0.5], ["Ge", "2e", 0, 0, 0.3438]], "relaxed_in": "r²SCAN", "starting_structure": "a calculated one from the Materials Project"}, "ground_state": {"method": "r²SCAN", "program": "dft", "energy_above_hull_meV_per_atom": 54, "magnetic_order": "antiferromagnetic"}, "notes_on_the_results": {"notes": ["By Löwdin's projections, Co's d orbitals hold 7.98 electrons, and dxy + dx²−y² − (dxz + dyz)/2 − dz² is +0.04, with z along the axis of Vzz. These counts move charge from anions to cations, so they compare only between sites with like neighbours, and to about 0.03 electron. A positive imbalance makes Vzz more positive, but uneven p orbitals, which aren't counted, often outweigh it.", "At Lu, Ge1, Ge2 and Ge3, a coarser mesh of k-points may change the gradient by up to a quarter, or by 0.04 × 10²¹ V/m² where it is small.", "The gradients are those of the magnetic state, whose order, uneven filling of the orbitals or slight distortion can give a site a gradient or an asymmetry that the structure's symmetry forbids. Where it makes a site's atoms differ, the largest is given. Vzz runs from −1.99 to −1.82 at Co. An NQR line leaves out the hyperfine field of that order, which would split it.", "The remaining notes are on the crystal's structure and ground state.", "DFT often gives a metal weak moments that the real one lacks, so this one's may not be real."]}, "run_times": {"this_property": ["r²SCAN single point with electric field gradients (13 atoms, 1,200 k-points, spin-polarised): 2.7 min on 32 vCPUs (AMD EPYC).", "r²SCAN single point with electric field gradients (13 atoms, 600 k-points, spin-polarised): 2.9 min on 16 vCPUs (AMD EPYC).", "r²SCAN single point (13 atoms, 600 k-points, spin-polarised): 3.0 min on 16 vCPUs (AMD EPYC).", "Together these used 3.0 vCPU-hours."]}}